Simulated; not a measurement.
{"formula": "MnFe2Ir", "space_group": "P4/mmm", "property": "Mössbauer parameters", "of": {"nucleus": "193Ir"}, "method": {"name": "r²SCAN", "program": "dft", "known_error": "These runs use the DFT code's usual PAW data, as the ground state did."}, "notes": ["The hyperfine field rests on the calculated magnetic order, leaves out its orbital and dipolar parts, which can be as large, and isn't given as a value. It has hardly been tested at this nucleus, and may be several times off.", "Spin–orbit coupling is left out, which can move the gradients at and beside Ir. In our tests it moved some heavy elements' by next to nothing, and Bi's in Bi₂Se₃ by over half.", "The gradients are those of the magnetic state, whose order, uneven filling of the orbitals or slight distortion can give a site a gradient or an asymmetry that the structure's symmetry forbids.", "The remaining notes are on the crystal's structure and ground state.", "r²SCAN puts the magnetic metals Cr, Fe and Co too low in energy beside many of their compounds, so one that has been made can seem unstable, most of all where that element is among its competing phases.", "r²SCAN can give a metal moments that are too large, or that the real one lacks, and can choose the wrong order."], "values": {"sites": {"Ir": {"isomer_shift_mm_per_s": 0.99, "quadrupole_splitting_mm_per_s": -2.18, "Vzz_1e21_V_per_m2": -14.1, "asymmetry": 0, "Vzz_axis": "along c", "contact_hyperfine_field_T": null}}}, "structure": {"cell": {"a": 3.653, "c": 3.851}, "sites": [["Mn", "1a", 0, 0, 0], ["Fe", "2e", 0, 0.5, 0.5], ["Ir", "1c", 0.5, 0.5, 0]], "relaxed_in": "r²SCAN", "starting_structure": "a calculated one from the Alexandria database"}, "ground_state": {"method": "r²SCAN", "program": "dft", "energy_above_hull_meV_per_atom": 51, "magnetic_order": "ferrimagnetic"}, "notes_on_the_results": {"notes": ["The parameters are for atoms at rest. Velocities are for the γ ray of 73 keV. The splitting has the sign of eQVzz, for the ground level's tabulated quadrupole moment Q of +751 mb (Stone, IAEA, INDC(NDS)-0833, 2021).", "At Ir the calculation gives a contact hyperfine field of −34.6 T, counted as positive along the crystal's net spin moment.", "By Löwdin's projections in the DFT code, Ir's d orbitals hold 8.18 electrons, and dxy + dx²−y² − (dxz + dyz)/2 − dz² is 0.00, with z along the axis of Vzz. These counts move charge from anions to cations, so they compare only between sites with like neighbours, and to about 0.03 electron. A positive imbalance makes Vzz more positive, but uneven p orbitals, which aren't counted, often outweigh it.", "The isomer shift is against Ir metal, from the density at the nucleus by a straight line that is fitted to the measured shifts of 7 sites. So few sites make the known error itself unsure, and five of them are complex ions, which we calculated in salts of our own choice."]}, "run_times": {"this_property": ["r²SCAN single point with electric field gradients (4 atoms, 19,360 k-points, spin-polarised): 43 s on 16 vCPUs (Intel Xeon).", "r²SCAN single point with electric field gradients on a coarser k-mesh as a check (4 atoms, 7,260 k-points, spin-polarised): 91 s on 4 vCPUs (Intel Xeon).", "r²SCAN single point (4 atoms, 3,888 k-points, spin-polarised): 72 s on 4 vCPUs (AMD EPYC).", "Together these used 22 vCPU-minutes."]}}